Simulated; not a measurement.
{"formula": "ZnIn2Te2Se2", "space_group": "P1", "property": "relaxed structure and formation energy", "method": {"name": "r²SCAN+rVV10", "program": "dft", "known_error": "On compounds with a large volume per atom in our tests, it missed measured formation enthalpies by 0.06 eV per atom and volumes by 1.7% on average. Its competing phases and elements may have used any of our builds. Put on one zero, their energies agreed within 0.13 meV per atom in nine of ten, but about one magnetic run in fifty ended in another state."}, "notes": ["A learned potential took the relaxation's first steps, and DFT finished it. No distortion of lower symmetry was looked for, except any that an order of spins or orbitals brings, so the crystal may be unstable against one.", "The values with spin–orbit coupling rest on a further run, with no atom moved. All the others leave it out.", "The hull is built from a list of measured and predicted phases of these elements, in the same method. Most of those were relaxed by a learned potential and then loosely by DFT, which in a few left the potential's cell as it was.", "A label such as In1 counts that element's sites, in the structure's order.", "The formation energy is relative to hcp Zn, fcc In, trigonal Te and trigonal Se.", "Our list of phases has no other structure of this formula, so none was compared.", "The gap in r²SCAN+rVV10 is typically 20 to 30% too narrow, by our tests.", "With spin–orbit coupling a gap in r²SCAN+rVV10 is usually too narrow, so it needn't be nearer the real one than the gap without."], "structure": {"cell": {"a": 5.873, "b": 5.975, "c": 7.273, "alpha": 113.28, "beta": 113.78, "gamma": 89.95}, "sites": [["Zn", "1a", 0, 0, 0], ["In", "1a", 0.5018, 0.4708, 0.0062], ["In", "1a", 0.7307, 0.2332, 0.5034], ["Te", "1a", 0.1323, 0.6365, 0.7302], ["Te", "1a", 0.9264, 0.8531, 0.2739], ["Se", "1a", 0.344, 0.367, 0.2568], ["Se", "1a", 0.6118, 0.0805, 0.7504]], "relaxed_in": "r²SCAN+rVV10", "before_relaxation": {"source": "a calculated one from the Open Quantum Materials Database", "space_group": "P1", "cell": {"a": 5.995, "b": 6.047, "c": 7.376, "alpha": 113.07, "beta": 113.88, "gamma": 90.02}, "sites": [["Zn", "1a", 0, 0, 0], ["In", "1a", 0.5003, 0.4683, 0.0016], ["In", "1a", 0.7328, 0.2325, 0.5008], ["Te", "1a", 0.132, 0.6376, 0.7283], ["Te", "1a", 0.9254, 0.8494, 0.2725], ["Se", "1a", 0.3451, 0.367, 0.2552], ["Se", "1a", 0.6118, 0.0783, 0.7472]]}}, "values": {"formation_energy_eV_per_atom": -0.595, "energy_above_hull_meV_per_atom": 10, "cohesive_energy_eV_per_atom": 3.08, "band_gap_eV": 1.24, "gap_is_direct": true, "least_direct_gap_eV": 1.24, "density_g_per_cm3": 5.58, "volume_Å3_per_atom": 30.1, "magnetic_order": "none", "formation_energy_with_spin_orbit_eV_per_atom": -0.592, "band_gap_with_spin_orbit_eV": 1.1, "least_direct_gap_with_spin_orbit_eV": 1.1, "dimensions_of_bonding": 3, "is_polar": true, "nearest_neighbours_Å": {"Zn–Se": 2.46, "In–Se": 2.61, "Zn–Te": 2.65}, "neighbours": {"Zn": "2 Se at 2.46 and 2.47 Å and 2 Te at 2.65 Å [ZnSe₂Te₂ tetrahedron, angles 103 to 115°]", "In1 and In2": "2 Se at 2.61 to 2.62 Å and 2 Te at 2.79 to 2.80 Å [InSe₂Te₂ tetrahedron, angles 102 to 116°]", "Te1 and Te2": "1 Zn at 2.65 Å and 2 In at 2.79 to 2.80 Å", "Se1 and Se2": "1 Zn at 2.46 to 2.47 Å and 2 In at 2.61 to 2.62 Å"}, "lowest_mixture_of_other_formulas": [{"formula": "ZnIn2Se4", "space_group": "I-4", "share_of_atoms": 0.5, "formation_energy_eV_per_atom": -0.737, "structure_is_from": "the Materials Project"}, {"formula": "ZnIn2Te4", "space_group": "I-4", "share_of_atoms": 0.5, "formation_energy_eV_per_atom": -0.473, "structure_is_from": "the Materials Project"}], "energy_above_that_mixture_meV_per_atom": 10}, "notes_on_the_results": {"notes": ["Through its 2 Te and 2 Se, Zn shares corners with 8 In. Through its 2 Te and 2 Se, each In shares corners with 4 Zn and 4 In (In–Se/Te–In 101 to 104°).", "No moments survive from a start with parallel spins.", "The band gap is direct, at Γ."]}, "run_times": {"relaxation_and_ground_state": ["The learned potential PET-MAD, first guess at the structure, which DFT may not use (7 atoms): 11 s on 4 vCPUs (AMD EPYC).", "r²SCAN+rVV10 single point, 2 runs (7 atoms): 10 s (36 k-points) and 23 s (48 k-points, spin-polarised) on 4 vCPUs (AMD EPYC).", "r²SCAN+rVV10 single point (7 atoms, 225 k-points): 16 s on 16 vCPUs (AMD EPYC).", "r²SCAN+rVV10 relaxation (7 atoms, 48 k-points, 6 steps): 11 s on 16 vCPUs (AMD EPYC).", "r²SCAN+rVV10 single point with band energies (7 atoms, 48 k-points, bands at 196 k-points): 17 s on 16 vCPUs (AMD EPYC).", "r²SCAN+rVV10 single point with band energies (7 atoms, 48 k-points, bands at 7 k-points): 12 s on 4 vCPUs (AMD EPYC).", "r²SCAN+rVV10+SOC single point with band energies, 2 runs (7 atoms, 36 k-points): 18 s (with a search for the band edges over many further k-points) and 22 s (bands at 12 k-points) on 16 vCPUs (AMD EPYC).", "Together these used 26 vCPU-minutes."]}}